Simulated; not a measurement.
{"material": "Pt₂Sn₃ on GaN(000-1)", "family": "contacts to nitride semiconductors", "design": {"semiconductor": "GaN", "face": "(000-1)", "contact": "Pt2Sn3"}, "name": "Pt₂Sn₃ on GaN(000-1)", "semiconductor": "GaN", "semiconductor_face": "(000-1)", "contact": "Pt2Sn3", "contact_structure": "relaxed from COD 1522860", "contact_space_group": "P6_3/mmc", "spin": "none, so any magnetic order is left out", "terminating_element": null, "segregated_element": null, "method": "Periodic cells of alternating semiconductor and contact, each with two interfaces and its own orientation of the contact, which takes the strain. The learned potential PET-MAD chose each cell's endings and arrangement. Our DFT code then relaxed all but the semiconductor's middle in r²SCAN (PAW, 480 eV). A barrier joins r²SCAN's Fermi level to the bulk's HSE06 band edges through the electrostatic potential in that middle, with spin–orbit coupling in the valence edge. It is the named face's, and the interface energy is the mean of that face's and the opposite one's. The interface energy is against the bulk semiconductor and the strained contact, whose strain energy is the learned potential's, at the chemical potentials given, which are in the middle of any range that is left free, and against the pure element for any added atoms. That with no reservoir has each cell at the potentials that favour it least, of those that the two crystals allow. A relaxation has settled once its forces are under 0.12 eV/Å and the next step promises under 0.03 eV, or once they are under 0.35 eV/Å and two steps have gained under 0.03 eV.", "check_against_measurements": {"summary": "This method failed its comparison with measurements on such contacts. Against published electron barriers of 13 contacts on GaN and AlN, it was 1.16 eV off (root mean square), though studies of n-type and p-type layers differ by more than that among themselves. Within one study, the difference between two contacts was 1.00 eV off, which is worse than the 0.42 eV of predicting none. AlGaN₂, BN, most compounds and interface energies are unchecked. That comparison came before the search was made to favour stoichiometric faces, and a rerun of most of its cases was still worse than predicting none. The calculated gaps of GaN and AlN are 3.15 and 5.61 eV, against a measured 3.43 (Liu et al., MRS Proceedings) and 6.02 (Physical Review B 82, 075208, 2010). So these values are this method's, and aren't known to be a real contact's.", "properties": {}}, "notes": ["with one cell, the barrier is that of the arrangement found, and another search could give a different one", "on this polar face the barrier is rough, as the potential's slope in the semiconductor's middle is followed in a straight line to the face", "every interface is clean and at 0 K; the search lets the outer 3 to 4 Å of each crystal mix, which for a reactive metal can take up most or all of the contact, as that may be only 11 Å thick", "the search is short and can miss the lowest arrangement, and the barriers have no image lowering or band bending", "the k-mesh is shifted to leave out the zone's centre, so states at a band's very edge aren't sampled; a negative barrier means that the Fermi level lies in the band, and its size is rough", "VASP supplied the band edges' small steps from the k-mesh to the true extrema, and the spin–orbit shift", "in choosing the cells, any more or less N than a stoichiometric face has was priced at whichever end of the semiconductor's range of chemical potentials favours it least", "the search could add or remove outer atoms, so the element that meets the contact needn't be the one that usually ends this face"], "electron_barrier_eV": 1.81, "hole_barrier_eV": 1.35, "hse06_band_gap_eV": 3.15, "interface_energy_J_per_m2": 1.53, "interface_energy_with_no_reservoir_J_per_m2": 1.72, "values_are": "means over the cells", "cells_without_a_result": 0, "barrier_standard_error_eV": 0.27, "barrier_standard_error_is": "from the 0.27 eV by which such a contact's cells usually scatter", "chemical_potentials_against_the_elements_eV": {"Ga": -0.65, "N": -0.65, "Pt": -0.73, "Sn": -0.49}, "cells": [{"contact_face": "(0001)", "contact_strains_percent": [-3.5, -3.5], "area_angstrom2": 61.6, "formula": "Ga63N63Pt18Sn24", "electron_barrier_eV": 1.81, "hole_barrier_eV": 1.35, "interface_energy_J_per_m2": 1.53, "rough_electron_barrier_at_the_opposite_face_eV": 0.69, "k_mesh": [4, 4, 1], "largest_force_eV_per_angstrom": 0.057, "relaxation_settled": true, "thickest_mixed_layer_angstrom": 0.0, "contact_atoms": 42, "contact_atoms_over_3.6_angstrom_from_the_semiconductors": 29, "structure_from_the_learned_potential": {"lattice_angstrom": [[6.377, 5.523, 0.0], [-7.971, 2.761, 0.0], [-1.671, 0.931, 38.316]], "species": ["Sn", "Sn", "Sn", "Sn", "Pt", "Pt", "Pt", "Pt", "Sn", "Pt", "Sn", "Sn", "Sn", "Ga", "Ga", "Ga", "Ga", "Ga", "Ga", "Ga", "N", "N", "N", "N", "N", "N", "N", "Ga", "Ga", "Ga", "Ga", "Ga", "Ga", "Ga", "N", "N", "N", "N", "N", "N", "N", "Ga", "Ga", "Ga", "Ga", "Ga", "Ga", "Ga", "N", "N", "N", "N", "N", "N", "N", "Ga", "Ga", "Ga", "Ga", "Ga", "Ga", "Ga", "N", "N", "N", "N", "N", "N", "N", "Ga", "Ga", "Ga", "Ga", "Ga", "Ga", "Ga", "N", "N", "N", "N", "N", "N", "N", "Ga", "Ga", "Ga", "Ga", "Ga", "Ga", "Ga", "N", "N", "N", "N", "N", "N", "N", "Ga", "Ga", "Ga", "Ga", "Ga", "Ga", "Ga", "N", "N", "N", "N", "N", "N", "N", "Ga", "Ga", "Ga", "Ga", "Ga", "Ga", "Ga", "N", "N", "N", "N", "N", "N", "N", "Ga", "Ga", "Ga", "Ga", "Ga", "Ga", "Ga", "N", "N", "N", "N", "N", "N", "N", "Sn", "Sn", "Pt", "Sn", "Sn", "Pt", "Pt", "Pt", "Pt", "Sn", "Sn", "Sn", "Sn", "Pt", "Pt", "Pt", "Pt", "Sn", "Sn", "Sn", "Sn", "Sn", "Sn", "Sn", "Sn", "Pt", "Pt", "Pt", "Pt"], "cartesian_positions_angstrom": [[1.68, 2.758, -16.072], [0.939, 6.854, -15.941], [4.866, 5.586, -15.956], [-2.384, 4.104, -15.95], [-1.52, 6.43, -14.82], [-0.794, 2.368, -14.625], [2.591, 5.106, -14.56], [-4.718, 3.546, -14.568], [-3.067, 1.848, -13.283], [1.661, 2.744, -13.33], [-3.692, 5.877, -13.323], [-7.318, 3.068, -13.322], [0.056, 4.838, -13.329], [1.596, 2.76, -10.854], [-1.544, 8.257, -10.746], [-3.19, 5.573, -10.737], [-0.04, 5.481, -10.748], [-1.612, 2.729, -10.626], [3.187, 5.535, -10.604], [-4.772, 2.768, -10.524], [-3.183, 3.706, -10.07], [1.574, 6.43, -10.085], [-1.568, 0.892, -10.069], [-1.586, 6.437, -10.051], [-0.016, 3.635, -10.067], [3.162, 3.705, -10.059], [-6.351, 3.695, -10.045], [-1.592, 6.44, -8.094], [0.006, 3.666, -8.101], [3.176, 3.676, -8.094], [-6.38, 3.694, -8.079], [-1.581, 0.906, -8.068], [-3.18, 3.694, -8.061], [1.582, 6.429, -8.064], [-4.78, 2.757, -7.484], [3.188, 5.521, -7.479], [-1.595, 2.752, -7.478], [-0.005, 5.507, -7.474], [-3.194, 5.53, -7.47], [-1.585, 8.277, -7.466], [1.593, 2.762, -7.46], [-4.782, 2.76, -5.5], [-3.189, 5.526, -5.499], [-1.592, 2.759, -5.499], [-0.002, 5.517, -5.501], [0.004, -0.003, -5.497], [1.594, 2.762, -5.497], [3.189, 5.521, -5.5], [-6.374, 3.68, -4.882], [3.188, 3.682, -4.88], [-3.188, 3.681, -4.886], [-1.593, 6.44, -4.88], [-1.594, 0.918, -4.884], [-0.002, 3.679, -4.88], [1.593, 6.441, -4.886], [-6.377, 3.682, -2.917], [3.188, 3.682, -2.917], [-3.188, 3.682, -2.917], [-1.594, 6.443, -2.917], [-1.594, 0.92, -2.917], [0.0, 3.682, -2.917], [1.594, 6.443, -2.917], [-4.783, 2.761, -2.277], [-3.188, 5.522, -2.277], [-1.594, 2.761, -2.277], [0.0, 5.522, -2.277], [0.0, 0.0, -2.277], [1.594, 2.761, -2.277], [3.188, 5.522, -2.277], [-4.783, 2.761, -0.32], [-3.188, 5.522, -0.32], [-1.594, 2.761, -0.32], [0.0, 5.522, -0.32], [0.0, 0.0, -0.32], [1.594, 2.761, -0.32], [3.188, 5.522, -0.32], [-6.377, 3.682, 0.32], [3.188, 3.682, 0.32], [-3.188, 3.682, 0.32], [-1.594, 6.443, 0.32], [-1.594, 0.92, 0.32], [0.0, 3.682, 0.32], [1.594, 6.443, 0.32], [-6.377, 3.682, 2.277], [3.188, 3.682, 2.277], [-3.188, 3.682, 2.277], [-1.594, 6.443, 2.277], [-1.594, 0.92, 2.277], [0.0, 3.682, 2.277], [1.594, 6.443, 2.277], [-4.783, 2.761, 2.917], [-3.188, 5.522, 2.917], [-1.594, 2.761, 2.917], [0.0, 5.522, 2.917], [0.0, 0.0, 2.917], [1.594, 2.761, 2.917], [3.188, 5.522, 2.917], [-4.782, 2.764, 4.867], [-3.188, 5.52, 4.871], [-1.59, 2.764, 4.87], [-0.001, 5.524, 4.87], [0.006, 0.005, 4.871], [1.594, 2.767, 4.87], [3.186, 5.529, 4.871], [-6.369, 3.689, 5.513], [3.189, 3.685, 5.499], [-3.188, 3.675, 5.513], [-1.595, 6.445, 5.499], [-1.593, 0.922, 5.499], [0.0, 3.684, 5.52], [1.586, 6.45, 5.512], [1.569, 6.457, 7.468], [0.001, 3.686, 7.482], [3.193, 3.687, 7.449], [-3.183, 3.659, 7.468], [-6.355, 3.703, 7.468], [-1.597, 6.45, 7.449], [-1.595, 0.92, 7.448], [-0.023, 5.532, 8.112], [-7.953, 2.779, 8.059], [-1.587, 2.742, 8.113], [3.167, 5.535, 8.06], [-3.185, 5.503, 8.06], [1.611, 2.782, 8.113], [-4.783, 2.765, 8.152], [-0.106, 5.538, 10.076], [-1.547, 2.671, 10.076], [3.155, 5.528, 10.003], [-3.169, 5.5, 10.003], [0.016, 0.036, 10.002], [1.657, 2.856, 10.076], [-4.781, 2.767, 10.13], [-1.616, 0.809, 10.684], [-1.684, 6.527, 10.682], [0.002, 3.688, 10.654], [-3.138, 3.648, 10.709], [3.303, 3.728, 10.687], [1.534, 6.425, 10.71], [-6.368, 3.751, 10.706], [4.783, 4.608, 12.409], [1.109, 6.111, 12.808], [0.005, 3.689, 12.841], [-2.644, 3.445, 12.808], [1.533, 1.514, 12.804], [-0.852, 1.193, 14.064], [-1.731, 5.677, 14.058], [-4.781, 2.777, 14.197], [2.585, 4.216, 14.071], [-0.826, 7.826, 15.486], [-3.973, 5.109, 15.482], [3.212, 6.438, 15.489], [0.005, 3.693, 15.48], [-4.782, 2.771, 16.977], [-0.797, 1.407, 16.936], [-1.581, 5.524, 16.931], [2.381, 4.146, 16.937], [0.801, 5.986, 17.964], [4.786, 4.612, 17.947], [-2.388, 3.241, 17.964], [1.588, 1.851, 17.96], [-4.79, 2.768, 19.83], [-0.794, 1.406, 19.826], [-1.578, 5.529, 19.831], [2.374, 4.14, 19.829], [0.805, 5.99, 20.884], [4.779, 4.614, 20.757], [-2.397, 3.237, 20.854], [1.588, 1.842, 20.882]]}, "structure_relaxed_in_r2scan": {"lattice_angstrom": [[6.377, 5.523, 0.0], [-7.971, 2.761, 0.0], [-1.648, 1.009, 38.245]], "species": ["Sn", "Sn", "Sn", "Sn", "Pt", "Pt", "Pt", "Pt", "Sn", "Pt", "Sn", "Sn", "Sn", "Ga", "Ga", "Ga", "Ga", "Ga", "Ga", "Ga", "N", "N", "N", "N", "N", "N", "N", "Ga", "Ga", "Ga", "Ga", "Ga", "Ga", "Ga", "N", "N", "N", "N", "N", "N", "N", "Ga", "Ga", "Ga", "Ga", "Ga", "Ga", "Ga", "N", "N", "N", "N", "N", "N", "N", "Ga", "Ga", "Ga", "Ga", "Ga", "Ga", "Ga", "N", "N", "N", "N", "N", "N", "N", "Ga", "Ga", "Ga", "Ga", "Ga", "Ga", "Ga", "N", "N", "N", "N", "N", "N", "N", "Ga", "Ga", "Ga", "Ga", "Ga", "Ga", "Ga", "N", "N", "N", "N", "N", "N", "N", "Ga", "Ga", "Ga", "Ga", "Ga", "Ga", "Ga", "N", "N", "N", "N", "N", "N", "N", "Ga", "Ga", "Ga", "Ga", "Ga", "Ga", "Ga", "N", "N", "N", "N", "N", "N", "N", "Ga", "Ga", "Ga", "Ga", "Ga", "Ga", "Ga", "N", "N", "N", "N", "N", "N", "N", "Sn", "Sn", "Pt", "Sn", "Sn", "Pt", "Pt", "Pt", "Pt", "Sn", "Sn", "Sn", "Sn", "Pt", "Pt", "Pt", "Pt", "Sn", "Sn", "Sn", "Sn", "Sn", "Sn", "Sn", "Sn", "Pt", "Pt", "Pt", "Pt"], "cartesian_positions_angstrom": [[1.685, 2.68, -16.044], [0.934, 6.796, -15.915], [4.859, 5.5, -15.926], [-2.384, 4.022, -15.902], [-1.529, 6.355, -14.79], [-0.756, 2.268, -14.603], [2.572, 5.014, -14.554], [-4.717, 3.463, -14.487], [-3.014, 1.745, -13.215], [1.649, 2.678, -13.266], [-3.7, 5.804, -13.333], [-7.297, 2.978, -13.315], [0.08, 4.8, -13.33], [1.597, 2.775, -10.799], [-1.542, 8.265, -10.745], [-3.2, 5.586, -10.748], [-0.038, 5.488, -10.765], [-1.638, 2.731, -10.698], [3.201, 5.58, -10.691], [-4.774, 2.775, -10.54], [-3.192, 3.724, -10.059], [1.57, 6.439, -10.076], [-1.552, 0.904, -10.049], [-1.587, 6.44, -10.049], [-0.029, 3.638, -10.075], [3.159, 3.742, -10.068], [-6.35, 3.709, -10.033], [-1.592, 6.447, -8.105], [-0.005, 3.671, -8.118], [3.177, 3.7, -8.112], [-6.377, 3.701, -8.08], [-1.579, 0.918, -8.086], [-3.183, 3.704, -8.077], [1.585, 6.435, -8.084], [-4.78, 2.763, -7.472], [3.19, 5.535, -7.466], [-1.598, 2.764, -7.465], [-0.004, 5.513, -7.471], [-3.197, 5.541, -7.467], [-1.584, 8.286, -7.456], [1.593, 2.775, -7.46], [-4.782, 2.763, -5.505], [-3.192, 5.531, -5.506], [-1.594, 2.764, -5.504], [-0.002, 5.52, -5.509], [0.003, 0.001, -5.5], [1.594, 2.769, -5.504], [3.189, 5.527, -5.505], [-6.374, 3.687, -4.876], [3.187, 3.688, -4.874], [-3.189, 3.687, -4.879], [-1.594, 6.444, -4.876], [-1.593, 0.923, -4.876], [-0.002, 3.684, -4.874], [1.592, 6.445, -4.879], [-6.377, 3.682, -2.917], [3.188, 3.682, -2.917], [-3.188, 3.682, -2.917], [-1.594, 6.443, -2.917], [-1.594, 0.92, -2.917], [0.0, 3.682, -2.917], [1.594, 6.443, -2.917], [-4.783, 2.761, -2.277], [-3.188, 5.522, -2.277], [-1.594, 2.761, -2.277], [0.0, 5.522, -2.277], [0.0, 0.0, -2.277], [1.594, 2.761, -2.277], [3.188, 5.522, -2.277], [-4.783, 2.761, -0.32], [-3.188, 5.522, -0.32], [-1.594, 2.761, -0.32], [0.0, 5.522, -0.32], [0.0, 0.0, -0.32], [1.594, 2.761, -0.32], [3.188, 5.522, -0.32], [-6.377, 3.682, 0.32], [3.188, 3.682, 0.32], [-3.188, 3.682, 0.32], [-1.594, 6.443, 0.32], [-1.594, 0.92, 0.32], [0.0, 3.682, 0.32], [1.594, 6.443, 0.32], [-6.377, 3.682, 2.277], [3.188, 3.682, 2.277], [-3.188, 3.682, 2.277], [-1.594, 6.443, 2.277], [-1.594, 0.92, 2.277], [0.0, 3.682, 2.277], [1.594, 6.443, 2.277], [-4.783, 2.761, 2.917], [-3.188, 5.522, 2.917], [-1.594, 2.761, 2.917], [0.0, 5.522, 2.917], [0.0, 0.0, 2.917], [1.594, 2.761, 2.917], [3.188, 5.522, 2.917], [-4.783, 2.761, 4.871], [-3.19, 5.517, 4.876], [-1.592, 2.761, 4.876], [-0.002, 5.521, 4.876], [0.004, 0.002, 4.876], [1.593, 2.764, 4.876], [3.183, 5.526, 4.876], [-6.369, 3.686, 5.509], [3.19, 3.684, 5.496], [-3.189, 3.672, 5.51], [-1.597, 6.444, 5.495], [-1.594, 0.919, 5.495], [-0.001, 3.682, 5.516], [1.586, 6.448, 5.51], [1.569, 6.454, 7.472], [-0.001, 3.682, 7.484], [3.193, 3.683, 7.451], [-3.187, 3.656, 7.472], [-6.356, 3.698, 7.471], [-1.598, 6.447, 7.45], [-1.598, 0.916, 7.45], [-0.023, 5.53, 8.103], [-7.956, 2.776, 8.055], [-1.59, 2.738, 8.104], [3.166, 5.53, 8.059], [-3.185, 5.5, 8.056], [1.611, 2.777, 8.103], [-4.784, 2.762, 8.155], [-0.112, 5.53, 10.073], [-1.545, 2.662, 10.073], [3.149, 5.518, 10.011], [-3.169, 5.496, 10.006], [0.01, 0.03, 10.004], [1.654, 2.853, 10.072], [-4.785, 2.761, 10.143], [-1.622, 0.805, 10.683], [-1.683, 6.521, 10.675], [-0.0, 3.682, 10.625], [-3.132, 3.64, 10.709], [3.298, 3.716, 10.678], [1.525, 6.417, 10.711], [-6.374, 3.751, 10.706], [4.783, 4.614, 12.419], [1.129, 6.101, 12.806], [0.006, 3.688, 12.838], [-2.645, 3.474, 12.798], [1.496, 1.492, 12.795], [-0.842, 1.219, 14.086], [-1.716, 5.65, 14.078], [-4.779, 2.784, 14.171], [2.572, 4.225, 14.074], [-0.821, 7.823, 15.466], [-3.989, 5.092, 15.475], [3.196, 6.453, 15.48], [0.002, 3.687, 15.486], [-4.783, 2.765, 16.954], [-0.802, 1.409, 16.912], [-1.578, 5.526, 16.905], [2.376, 4.137, 16.9], [0.806, 5.981, 17.925], [4.773, 4.612, 17.924], [-2.4, 3.242, 17.93], [1.588, 1.845, 17.921], [-4.774, 2.773, 19.799], [-0.775, 1.407, 19.794], [-1.558, 5.54, 19.792], [2.412, 4.135, 19.803], [0.826, 5.985, 20.836], [4.807, 4.614, 20.737], [-2.384, 3.25, 20.824], [1.602, 1.842, 20.864]]}}], "notes_on_the_results": {"notes": ["the search could add or remove atoms at the chemical potentials given, as if from a reservoir, and the interface energy includes what that gained; had the two crystals been their only source, with pure elements left over, the same cells would give 1.72 J/m², or less if those elements reacted in turn"]}, "run_times": ["structure search with the learned potential PET-MAD (168 atoms): 1,177 s on 16 vCPUs (AMD EPYC).", "r²SCAN relaxation in our DFT code (168 atoms): 363 s on 16 vCPUs (Intel Xeon).", "r²SCAN single point in our DFT code (168 atoms): 1,416 s on 16 vCPUs (AMD EPYC)."]}